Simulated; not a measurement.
{"formula": "K5NpO4(O2)2", "space_group": "I-4", "property": "refractive index and optical absorption", "method": {"name": "r²SCAN by independent particles, moved to HSE06's gap, without excitons, local fields, phonons or spin–orbit coupling", "program": "dft", "known_error": "In our tests on 54 crystals with direct gaps over 1.2 eV, it missed the refractive index measured below the gap by 3% on average, while Abbe numbers were about a quarter too high, and absorption near the edge was often only half the measured."}, "notes": ["The onsets share the error of HSE06's gap. In our three tests on gaps that end in an empty f level, HSE06 without spin–orbit coupling lay 0 to 1.1 eV above the measured optical gap.", "Coordinates of k are in the reciprocal axes of the conventional cell.", "The remaining notes are on the crystal's structure and ground state.", "Where empty 5f levels set the gap, that in r²SCAN can be far narrower than a hybrid functional's, and we haven't tested it against measurement.", "With spin–orbit coupling a gap in r²SCAN is usually too narrow, so it needn't be nearer the real one than the gap without."], "caution": "Some of these results are doubtful; see the notes after them.", "structure": {"cell": {"a": 7.572, "c": 8.038}, "sites": [["K", "2a", 0, 0, 0], ["K", "8g", 0.0995, 0.2229, 0.6466], ["Np", "2c", 0, 0.5, 0.25], ["O", "8g", 0.0313, 0.4094, 0.9716], ["O", "8g", 0.0755, 0.25, 0.2722]], "relaxed_in": "r²SCAN", "starting_structure": "a calculated one from the Alexandria database"}, "values": {"refractive_index_at_long_wavelengths": 1.87, "electronic_permittivity": 3.5, "refractive_index_at_589_nm": 2.0, "refractive_index_at_589_nm_by_polarisation": {"across c": 1.9, "along c": 2.19}, "birefringence_at_long_wavelengths": 0.076, "birefringence_at_589_nm": 0.281, "abbe_number": 4.2, "onset_of_direct_absorption_at_1_per_μm_eV": 2.77, "onset_above_band_gap_eV": 0.01, "onset_of_direct_absorption_at_10_per_μm_eV": 2.77, "direct_absorption_at_589_nm_per_μm": 0, "efficiency_of_an_ideal_solar_cell_0.5_μm_thick_by_direct_absorption_percent": 5.2}, "ground_state": {"method": "r²SCAN", "program": "dft", "energy_above_hull_meV_per_atom": 61, "magnetic_order": "none"}, "notes_on_the_results": {"notes": ["Every transition is moved up by 1.34 eV, which makes the least direct gap 2.77 eV, as in HSE06. That is also its band gap, to within 0.02 eV.", "The transition across r²SCAN's least direct gap, at the zone-boundary point k = (0.5, 0, 0.5), is weak: its Kane energy 2|p|²/m is 0.08 eV, as a mean over polarisations (0.00 across c and 0.23 along c). No transition at that point up to 3.0 eV higher has a mean Kane energy of 1 eV. But absorption is strong just above that gap, so the transition across the least direct gap doesn't describe the edge.", "Some polarisation reaches 1 per μm at 2.77 eV, and at 2.86 eV all of them do, a spread of 0.10 eV. By axis, it is first reached at 2.86 eV across c and 2.77 eV along c.", "Up to 10 eV, the mean ε₂, smoothed by 0.1 eV, has 7 peaks, of which the lowest in energy and the most prominent are 3.5 at 3.6 eV, 2.2 at 4.5 eV, 2.7 at 5.9 eV and 4.3 at 7.7 eV.", "Sunlight (AM1.5G) offers 3.5 mA/cm² above the band gap of 2.76 eV, of which a film 500 nm thick on a mirror, with no reflection at its front, absorbs 2.3. With only the radiative loss of a perfect absorber with that gap, a film's efficiency would be 5.2%.", "Local fields, which are strong in a molecule or a molecular ion, would lower the index most along its bonds, and can halve the birefringence. With an empty 5f shell, the real absorption can begin far under HSE06's gap. UO₃'s begins about 1 eV under it (Wei et al., Chem. Sci. 16, 6744, 2025), and uranyl salts absorb from 2.5 eV (Skrodzki et al., Sci. Rep. 8, 11629, 2018), though our HSE06 gives UO₂F₂ a gap of 5.0 eV. If p, d or f levels of Np form a band edge, spin–orbit coupling mixes them, which can brighten a weak or forbidden transition, though not one that parity forbids, and can shrink the spread between polarisations. r²SCAN misplaces the f levels of Np, so the transitions from or to them are unreliable.", "Spin–orbit coupling, which is left out, narrows the least direct gap by 0.32 eV, and may move the onsets by as much. The Abbe number would be lower, with the edge so near to blue light. A solar cell's efficiency could be far from this one."]}, "run_times": {"this_property": ["HSE06 single point (14 atoms, 4×4×4 k-mesh): 1.9 min on 16 vCPUs (Intel Xeon).", "r²SCAN single point with independent-particle optics, 2 runs (14 atoms, 72 k-points): 16 s (1 k-point for the optics, 32 empty bands) and 2.8 min (60 empty bands, k·p interpolation between the k-points) on 4 vCPUs (AMD EPYC).", "Together these used 43 vCPU-minutes."]}}